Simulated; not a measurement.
{"formula": "BiP", "space_group": "C2/m", "property": "plasma frequency and Fermi velocity", "method": {"name": "r²SCAN+rVV10", "program": "The DFT code and BoltzTraP2 26.3.1", "known_error": "In our tests on 28 metals, its plasma frequencies missed the measured ones by 13% in the median and were mostly too high, most of all in the magnets Fe and FeSn, at 1.7 and 2.6 times the measured."}, "notes": ["BoltzTraP2 interpolated the bands from 10704 irreducible k-points. The sums over the Fermi surface are at 300 K, without spin–orbit coupling. The plasma frequency is Drude's, unscreened. All electrons are taken to have one mean free path λ, which isn't calculated. Correlations that make electrons heavier are left out."], "caution": "The crystal's structure or ground state is in some doubt; see the notes after the results.", "values": {"plasma_frequency_eV": 5.73, "rms_fermi_velocity_1e5_m_per_s": 13.3, "resistivity_times_mean_free_path_1e-16_ohm_m2": 20.5, "lowest_plasma_frequency_eV": 1.28, "highest_plasma_frequency_eV": 7.69, "resistivity_times_mean_free_path_along_best_axis_1e-16_ohm_m2": 11.6, "resistivity_times_mean_free_path_along_worst_axis_1e-16_ohm_m2": 256}, "structure": {"cell": {"a": 11.712, "b": 3.246, "c": 6.467, "beta": 109.99}, "sites": [["Bi", "4i", 0.0116, 0, 0.2526], ["P", "4i", 0.232, 0, 0.8769]], "relaxed_in": "r²SCAN+rVV10", "starting_structure": "a calculated one from the Alexandria database"}, "ground_state": {"method": "r²SCAN+rVV10", "program": "dft", "energy_above_hull_meV_per_atom": 80, "magnetic_order": "none"}, "notes_on_the_results": {"notes": ["The plasma frequency is 7.69 eV along b, 6.14 along c and 1.28 normal to the bc plane, with a root mean square of 5.73. On their own k-mesh, these sums have 0.20 states per eV and atom at the Fermi level.", "The resistivity times λ is 11.6 × 10⁻¹⁶ Ω m² along b, 17.9 along c and 256 normal to the bc plane, with a harmonic mean of 20.5.", "The remaining notes are on the crystal's structure and ground state.", "Another structure of this formula, one built by analogy with a form of BiSb, in space group R3m, lies 18 meV per atom below the crystal.", "Spin–orbit coupling takes the ground state's density of states at the Fermi level from 0.22 to 0.28 per eV per atom."]}, "run_times": {"this_property": ["r²SCAN+rVV10 single point with band energies, 11 runs (4 atoms, 432 k-points): from 5 s (bands at 205 k-points) to 34 s (bands at 3,568 k-points) on 16 vCPUs, summing to 2.9 min.", "BoltzTraP2, band interpolation and Boltzmann transport, 3 runs (4 atoms): from 7 s (3 bands, 205 irreducible k-points) to 12 s (4 bands, 1,326 irreducible k-points) on 4 vCPUs (Intel Xeon), summing to 29 s.", "BoltzTraP2, band interpolation and Boltzmann transport, 2 runs (4 atoms, 4 bands): 31 s (3,634 irreducible k-points) and 5.8 min (10,704 irreducible k-points) on 32 vCPUs.", "Together these used 4.2 vCPU-hours."]}}